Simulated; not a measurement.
{"formula": "Ni3Cu", "space_group": "C2/m", "property": "Bader charges", "method": {"name": "r²SCAN, with Bader's analysis of the density", "program": "our DFT code", "known_error": "In our tests on over 100 crystals, our DFT code's and VASP's mean charges of an element differed by 0.01 e in the median, and by about 0.3 e at most, in perchlorates, where our DFT code's match a calculation with all the electrons."}, "notes": ["A Bader charge is not an oxidation state: in a salt it's usually smaller, and in an alloy it also counts how the atoms share the space.", "Our own script averages the atoms' charges, and gives any maximum of the density on a bond between two like atoms of a non-metal or metalloid to those atoms.", "Electrons between the atoms, as in an electride, count as an atom's unless the density has a maximum there.", "The remaining notes are on the crystal's structure and ground state.", "r²SCAN can give a metal moments that are too large, or that the real one lacks, and can choose the wrong order."], "caution": "The crystal's structure or ground state is in some doubt; see the notes after the results.", "values": {"mean_charges_e": {"Ni": -0.01, "Cu": 0.03}, "mean_basin_volumes_Å3": {"Ni": 10.8, "Cu": 10.6}}, "structure": {"cell": {"a": 8.217, "b": 2.471, "c": 4.291, "beta": 100.14}, "sites": [["Ni", "2a", 0, 0, 0], ["Ni", "4i", 0.2522, 0, 0.7542], ["Cu", "2d", 0, 0.5, 0.5]], "relaxed_in": "r²SCAN", "starting_structure": "a calculated one from the Alexandria database"}, "ground_state": {"method": "r²SCAN", "program": "our DFT code", "energy_above_hull_meV_per_atom": 38, "magnetic_order": "ferromagnetic"}, "notes_on_the_results": {"notes": ["The remaining notes are on the crystal's structure and ground state.", "Another structure of this formula, one from Alexandria in space group R-3m, lies 12 meV per atom below the crystal."]}, "run_times": {"this_property": ["Our DFT code, r²SCAN single point with Bader charges (4 atoms, 5,184 k-points, spin-polarised): 68 s on 16 vCPUs (AMD EPYC)."]}}